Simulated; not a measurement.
{"formula": "Mn(HF2)F3", "space_group": "C2/c", "property": "effective masses", "method": {"name": "r²SCAN+U+rVV10 without spin–orbit coupling or phonons, as the bare bands' conductivity masses, averaged over each edge's carriers at 300 K", "program": "The DFT code and BoltzTraP2 26.3.1"}, "notes": ["A carrier's mass is the harmonic mean over directions.", "The distance to the next band is the least at one k-point, among the states within 0.1 eV of the edge.", "A density-of-states mass is that of one band with both spins which would hold as many carriers.", "The moments are held in their order, which a real crystal may have lost at 300 K. Another order, even of nearly the same energy, can halve or double a heavy mass.", "Values are capped at 50 mₑ. A heavier mass is only rough, and the interpolation's noise can make it far too light.", "These masses can depend strongly on the U, and with the same U two codes differed by a quarter in one of our tests. Real carriers in such a crystal may hop as small polarons, which are left out.", "Coordinates of k are in the reciprocal axes of the conventional cell.", "The remaining notes are on the crystal's structure and ground state.", "In our tests on five chlorides and bromides, the gap in r²SCAN with a U was up to 1.5 eV too narrow. We have tested no fluoride, whose gap may be several eV too narrow.", "r²SCAN+U+rVV10 can choose the wrong magnetic order, or give one to a crystal that really has none."], "caution": "Some of these results are doubtful; see the notes after them.", "structure": {"cell": {"a": 8.48, "b": 5.843, "c": 6.936, "beta": 117.31}, "sites": [["Mn", "4a", 0, 0, 0], ["H", "4e", 0, 0.309, 0.25], ["F", "4e", 0, 0.8808, 0.25], ["F", "8f", 0.0495, 0.2881, 0.4326], ["F", "8f", 0.2263, 0.0577, 0.1499]], "relaxed_in": "r²SCAN+U+rVV10 (U = 1.7 eV on Mn)", "starting_structure": "a calculated one from the Alexandria database"}, "values": {"electron_mass_mₑ": 2.4, "electron_masses_by_direction_mₑ": {"along c": 0.81, "along b": 47, "normal to the bc plane": "over 50"}, "electron_density_of_states_mass_mₑ": 7.1, "effective_density_of_conduction_states_at_300_K_per_cm3": 4.8e+20, "conduction_bottom_at": "zone-boundary point k = (0.5, 0.5, 0)", "distance_to_the_next_conduction_band_of_its_spin_eV": 1.23, "distance_to_the_conduction_bottom_of_the_other_spin_eV": 1.39, "hole_mass_mₑ": 7.1, "hole_masses_by_direction_mₑ": {"at 10° from the normal to the bc plane": 4.2, "along b": 7.1, "at 10° from c": 24}, "hole_density_of_states_mass_mₑ": 4.8, "effective_density_of_valence_states_at_300_K_per_cm3": 2.7e+20, "valence_top_at": "zone-boundary point k = (1, 0, 0)", "distance_to_the_next_valence_band_of_its_spin_eV": 0.03, "distance_to_the_valence_top_of_the_other_spin_eV": 0.56}, "ground_state": {"method": "r²SCAN+U+rVV10", "program": "dft", "energy_above_hull_meV_per_atom": 54, "magnetic_order": "ferromagnetic", "kind_of_order_is_decided_in_this_method": false}, "notes_on_the_results": {"notes": ["Electrons, whose edge lies at the zone-boundary point k = (0.5, 0.5, 0): 0.81 mₑ along c, 47.4 along b and 810 normal to the bc plane, with a harmonic mean of 2.38. Their density-of-states mass, that of one band with both spins which would hold as many carriers as all their valleys do, is 7.14 mₑ. At the edge's own wavevector, the next band of its spin lies 1.41 eV higher. Among the states within 0.1 eV of the edge, that vertical distance falls to about 1.23 eV. The other spin's edge lies about 1.39 eV higher.", "The gap of these bands, 1.59 eV, is well under HSE06's, 3.15, but HSE06 can overstate the gaps of such compounds, so either may be the nearer.", "The remaining notes are on the crystal's structure and ground state.", "The magnetic order is undecided, since the lowest states are too close to rank with confidence.", "The gap depends on the order: in r²SCAN+U+rVV10 and on the same k-points, another state, with opposed spins and no net moment, has a gap that is 0.12 eV wider."], "on_the_method": {"known_error": "We have no test on magnets or on bands as narrow as its holes', whose masses depend strongly on the functional and the U, and whose real carriers often hop as small polarons."}}, "run_times": {"this_property": ["r²SCAN+U+rVV10 single point with band energies, 5 runs (14 atoms, 360 k-points, spin-polarised): from 19 s (bands at 101 k-points) to 84 s (bands at 288 k-points) on 16 vCPUs (Intel Xeon), summing to 3.6 min.", "BoltzTraP2, band interpolation and Boltzmann transport (14 atoms, 5 bands, 610 irreducible k-points): 9 s on 4 vCPUs (Intel Xeon).", "Together these used 59 vCPU-minutes."]}}